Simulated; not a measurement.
{"formula": "K2[B(OH)3](C2O4)", "space_group": "Pnma", "property": "band gap under pressure", "method": {"name": "r²SCAN+rVV10, from cells of slightly less and more volume with the shape and atoms relaxed, at 0 K", "program": "dft", "known_error": "In our tests of r²SCAN on nine mostly stiff crystals without moments, the gap's dE/d ln V was on average 1.0 eV from the measured one and its dE/dP 7 meV per GPa, though a soft crystal's error per GPa can be many times that."}, "notes": ["The remaining notes are on the crystal's structure and ground state.", "The gap in r²SCAN+rVV10 is typically 20 to 30% too narrow, by our tests."], "caution": "Some of these results are doubtful; see the notes after them.", "structure": {"cell": {"a": 13.176, "b": 6.8, "c": 7.829}, "sites": [["K", "8d", 0.1056, 0.0004, 0.1877], ["H", "4c", 0.2618, 0.25, 0.464], ["H", "4c", 0.2771, 0.25, 0.0287], ["H", "4c", 0.4622, 0.25, 0.0828], ["B", "4c", 0.3519, 0.25, 0.2611], ["C", "4c", 0.0898, 0.25, 0.6129], ["C", "4c", 0.1407, 0.25, 0.7946], ["O", "4c", 0.08, 0.25, 0.9177], ["O", "4c", 0.1438, 0.25, 0.4814], ["O", "4c", 0.2363, 0.25, 0.8017], ["O", "4c", 0.2692, 0.25, 0.1535], ["O", "4c", 0.3355, 0.25, 0.4334], ["O", "4c", 0.4505, 0.25, 0.2094], ["O", "4c", 0.494, 0.25, 0.8892]], "relaxed_in": "r²SCAN+rVV10", "starting_structure": "a measured one from the Crystallography Open Database"}, "values": {"gap_slope_with_pressure_meV_per_GPa": -9.6, "gap_slope_with_log_volume_eV": 0.26, "least_direct_gap_slope_with_log_volume_eV": 0.23, "hydrostatic_bulk_modulus_GPa": 27.0}, "ground_state": {"method": "r²SCAN+rVV10", "program": "dft", "energy_above_hull_meV_per_atom": 44, "band_gap_eV": 3.97, "magnetic_order": "none"}, "notes_on_the_results": {"notes": ["With 2% less and more volume (steps of 0.02 in ln V), and the shape and atoms relaxed, the pressure changes by +0.57 and −0.51 GPa, which is a bulk modulus of 27.0 GPa. Each 1% of volume changes a by 0.13%, b by 0.81% and c by 0.06%.", "The r²SCAN+rVV10 gap changes by −6 meV when squeezed and by +5 meV when stretched, so dE/d ln V is 0.26 eV and dE/dP is −9.6 meV per GPa.", "The least direct gap changes by −5 meV when squeezed and by +4 meV when stretched, so its dE/d ln V is 0.23 eV and its dE/dP is −8.4 meV per GPa.", "A slope of under 1 eV in the volume is within the method's error, so even its sign is unsure."]}, "run_times": {"this_property": ["r²SCAN+rVV10 relaxation in a fixed cell, 6 runs (60 atoms, 72 k-points): from 20 s to 55 s (both of those: 2 steps) on 16 vCPUs, summing to 3.6 min.", "r²SCAN+rVV10 single point with band energies, 3 runs (60 atoms, 18 k-points, bands at 33 k-points): 13 to 19 s each on 16 vCPUs (AMD EPYC), summing to 50 s.", "Together these used 72 vCPU-minutes."]}}